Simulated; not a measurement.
{"material": "PtIn₂ on β-Ga₂O₃(001)", "family": "contacts to zinc oxide and gallium oxide", "design": {"semiconductor": "beta-Ga2O3", "face": "(001)", "contact": "PtIn2"}, "name": "PtIn₂ on β-Ga₂O₃(001)", "semiconductor": "beta-Ga2O3", "semiconductor_face": "(001)", "contact": "PtIn2", "contact_structure": "relaxed from COD 9009697", "contact_space_group": "Fm-3m", "spin": "none, so any magnetic order is left out", "terminating_element": null, "segregated_element": null, "method": "Periodic cells of alternating semiconductor and contact, each with two interfaces and its own orientation of the contact, which takes the strain. The learned potential PET-MAD chose each cell's endings and arrangement. The DFT code then relaxed all but the semiconductor's middle in r²SCAN (PAW, 480 eV). A barrier joins r²SCAN's Fermi level to the bulk's HSE06 band edges through the electrostatic potential in that middle. It and the interface energy are means of the cell's two interfaces. The interface energy is against the bulk semiconductor and the strained contact, whose strain energy is the learned potential's, at the chemical potentials given, which are in the middle of any range that is left free, and against the pure element for any added atoms. That with no reservoir has each cell at the potentials that favour it least, of those that the two crystals allow. A relaxation has settled once its forces are under 0.12 eV/Å and the next step promises under 0.03 eV, or once they are under 0.35 eV/Å and two steps have gained under 0.03 eV.", "check_against_measurements": {"summary": "This method failed its comparison with measurements on such contacts. Against published electron barriers of 28 contacts on ZnO and β-Ga₂O₃, it was 0.57 eV off (root mean square), and 0.28 eV too low on average. The difference between two contacts was 0.75 eV off, which is worse than the 0.25 eV of predicting none, as it makes barriers vary with the metal far more than measured ones do. Compounds and interface energies are unchecked. That comparison came before the search was made to favour stoichiometric faces, and a rerun of most of its cases was still worse than predicting none. The calculated gaps of ZnO and β-Ga₂O₃ are only 2.50 and 4.19 eV, against a measured 3.35 (as quoted in Allen's thesis, University of Canterbury, 2008) and 4.88 (as quoted by Mock et al., Physical Review B 96, 245205, 2017), so hole barriers are probably too low. So these values are this method's, and aren't known to be a real contact's.", "properties": {}}, "notes": ["every interface is clean and at 0 K; the search lets the outer 3 to 4 Å of each crystal mix, which for a reactive metal can take up most or all of the contact, as that may be only 11 Å thick", "the search is short and can miss the lowest arrangement, and the barriers have no image lowering or band bending", "the k-mesh is shifted to leave out the zone's centre, so states at a band's very edge aren't sampled; a negative barrier means that the Fermi level lies in the band, and its size is rough", "in choosing the cells, any more or less O than a stoichiometric face has was priced at whichever end of the semiconductor's range of chemical potentials favours it least"], "caution": "Some of these results are doubtful; see the notes after them.", "electron_barrier_eV": 1.31, "hole_barrier_eV": 2.87, "hse06_band_gap_eV": 4.19, "interface_energy_J_per_m2": 1.39, "interface_energy_with_no_reservoir_J_per_m2": 1.59, "values_are": "means over the cells", "cells_without_a_result": 0, "barrier_standard_error_eV": 0.19, "barrier_standard_error_is": "from the 0.27 eV by which such a contact's cells usually scatter", "chemical_potentials_against_the_elements_eV": {"Ga": -2.61, "O": -1.74, "Pt": -0.91, "In": -0.46}, "cells": [{"contact_face": "(110)", "contact_strains_percent": [0.6, -4.3], "area_angstrom2": 55.9, "formula": "Ga48In24O72Pt12", "electron_barrier_eV": 1.32, "hole_barrier_eV": 2.87, "interface_energy_J_per_m2": 1.35, "k_mesh": [4, 4, 1], "largest_force_eV_per_angstrom": 0.114, "relaxation_settled": true, "thickest_mixed_layer_angstrom": 0.0, "contact_atoms": 36, "contact_atoms_over_3.6_angstrom_from_the_semiconductors": 24, "structure_from_the_learned_potential": {"lattice_angstrom": [[4.557, 6.128, 0.0], [-4.557, 6.128, 0.0], [0.717, -0.687, 36.484]], "species": ["In", "In", "In", "In", "Pt", "Pt", "Pt", "In", "In", "In", "In", "Pt", "O", "O", "O", "Ga", "Ga", "Ga", "O", "O", "Ga", "O", "Ga", "Ga", "O", "O", "O", "O", "O", "O", "Ga", "Ga", "Ga", "O", "O", "O", "Ga", "Ga", "Ga", "O", "O", "O", "O", "O", "O", "Ga", "Ga", "Ga", "O", "O", "O", "Ga", "Ga", "Ga", "O", "O", "O", "O", "O", "O", "Ga", "Ga", "Ga", "O", "O", "O", "Ga", "Ga", "Ga", "O", "O", "O", "O", "O", "O", "Ga", "Ga", "Ga", "O", "O", "O", "Ga", "Ga", "Ga", "O", "O", "O", "O", "O", "O", "Ga", "Ga", "Ga", "O", "O", "O", "Ga", "Ga", "Ga", "O", "O", "O", "O", "O", "O", "Ga", "Ga", "Ga", "O", "O", "O", "Ga", "Ga", "Ga", "O", "O", "O", "O", "O", "O", "Ga", "Ga", "O", "Ga", "O", "O", "Ga", "Ga", "Ga", "O", "O", "O", "Pt", "In", "In", "In", "In", "Pt", "Pt", "Pt", "In", "In", "In", "In", "In", "In", "In", "In", "Pt", "Pt", "In", "In", "In", "In", "Pt", "Pt"], "cartesian_positions_angstrom": [[3.074, 8.092, -14.958], [-1.496, 5.092, -14.911], [3.064, 5.048, -14.675], [-1.499, 8.201, -14.641], [0.775, 6.611, -14.672], [-3.762, 6.598, -14.712], [-1.503, 3.449, -12.757], [0.676, 5.005, -12.465], [-3.684, 5.002, -12.482], [0.804, 8.017, -12.333], [0.76, 1.892, -12.367], [-1.506, 9.748, -12.234], [0.09, 6.356, -10.823], [-3.132, 6.362, -10.833], [3.028, 6.36, -10.68], [-1.515, 3.362, -10.3], [-0.151, 9.519, -10.062], [1.672, 3.383, -10.06], [0.08, 2.405, -9.971], [1.438, 8.534, -9.981], [-1.522, 6.505, -9.619], [-1.516, 8.376, -9.54], [1.575, 6.596, -9.496], [-0.064, 0.472, -9.509], [-1.521, 4.692, -8.965], [1.54, 4.703, -8.792], [-0.024, 10.837, -8.794], [-3.073, 6.714, -8.136], [0.034, 6.713, -8.133], [3.038, 6.782, -8.065], [-3.058, 4.863, -7.422], [0.018, 4.861, -7.419], [3.037, 4.879, -7.353], [0.014, 2.949, -7.162], [1.503, 9.077, -7.167], [-1.519, 9.09, -7.02], [-3.034, 8.059, -6.817], [-0.005, 8.059, -6.816], [3.037, 8.129, -6.785], [-1.52, 5.178, -6.295], [0.007, 11.368, -6.247], [1.512, 5.24, -6.246], [3.038, 7.636, -5.032], [0.005, 7.603, -5.039], [-3.044, 7.603, -5.039], [-1.519, 4.751, -4.484], [0.0, 10.878, -4.484], [1.519, 4.751, -4.484], [-1.519, 9.885, -4.196], [0.0, 3.757, -4.196], [1.519, 9.885, -4.196], [-1.519, 7.976, -3.866], [0.0, 1.848, -3.866], [1.519, 7.976, -3.866], [-1.519, 6.085, -3.178], [0.0, 12.213, -3.178], [1.519, 6.085, -3.178], [3.038, 8.141, -2.462], [0.0, 8.141, -2.462], [-3.038, 8.141, -2.462], [3.038, 6.251, -1.775], [0.0, 6.251, -1.775], [-3.038, 6.251, -1.775], [3.038, 4.341, -1.445], [0.0, 4.341, -1.445], [-3.038, 4.341, -1.445], [-1.519, 3.348, -1.156], [0.0, 9.476, -1.156], [1.519, 3.348, -1.156], [-1.519, 6.604, -0.616], [0.0, 0.476, -0.616], [1.519, 6.604, -0.616], [-1.519, 2.88, 0.616], [0.0, 9.008, 0.616], [1.519, 2.88, 0.616], [-1.519, 6.136, 1.156], [0.0, 0.008, 1.156], [1.519, 6.136, 1.156], [3.038, 5.143, 1.445], [0.0, 5.143, 1.445], [-3.038, 5.143, 1.445], [-1.519, 9.361, 1.775], [0.0, 3.233, 1.775], [1.519, 9.361, 1.775], [-1.519, 7.471, 2.462], [0.0, 1.343, 2.462], [1.519, 7.471, 2.462], [-1.519, 3.399, 3.178], [0.0, 9.527, 3.178], [1.519, 3.399, 3.178], [3.038, 7.636, 3.866], [0.0, 7.636, 3.866], [-3.038, 7.636, 3.866], [3.038, 5.727, 4.196], [0.0, 5.727, 4.196], [-3.038, 5.727, 4.196], [-1.519, 4.734, 4.484], [0.0, 10.861, 4.484], [1.519, 4.734, 4.484], [-1.514, 8.01, 5.039], [-0.005, 1.883, 5.038], [1.52, 7.977, 5.032], [-1.512, 4.246, 6.247], [-0.007, 10.375, 6.247], [1.52, 4.309, 6.296], [1.522, 7.483, 6.785], [-1.523, 7.554, 6.817], [0.007, 1.426, 6.816], [-3.037, 6.521, 7.013], [3.055, 6.536, 7.167], [-0.013, 6.536, 7.162], [-3.038, 4.606, 7.353], [3.058, 4.623, 7.422], [-0.019, 4.625, 7.42], [1.52, 8.831, 8.065], [-1.485, 8.899, 8.135], [-0.035, 2.773, 8.132], [0.023, 10.903, 8.795], [-1.543, 4.78, 8.793], [1.52, 4.795, 8.966], [0.062, 9.012, 9.505], [-1.577, 2.888, 9.497], [-3.037, 7.235, 9.533], [1.52, 2.98, 9.617], [3.122, 7.078, 9.986], [-0.081, 7.078, 9.973], [-4.402, 6.096, 10.058], [-1.671, 6.099, 10.063], [1.517, 6.125, 10.3], [1.525, 9.246, 10.68], [-1.428, 9.249, 10.832], [-0.089, 3.127, 10.824], [-3.048, 5.858, 12.23], [-0.752, 7.596, 12.356], [-0.799, 1.468, 12.328], [-0.867, 10.608, 12.483], [-0.669, 4.479, 12.468], [1.507, 6.033, 12.758], [-0.79, 9.002, 14.71], [-0.767, 2.868, 14.674], [-3.052, 7.407, 14.636], [-3.058, 4.433, 14.672], [1.507, 4.389, 14.908], [1.494, 7.516, 14.958], [-0.758, 10.5, 17.092], [-0.798, 4.393, 17.02], [-0.748, 1.335, 17.025], [-0.804, 7.484, 17.089], [-3.056, 5.926, 17.042], [1.501, 5.918, 17.202], [-3.029, 7.435, 19.39], [1.474, 7.458, 19.456], [1.524, 4.399, 19.465], [-3.074, 4.419, 19.389], [-0.778, 8.991, 19.441], [-0.776, 2.87, 19.284]]}, "structure_relaxed_in_r2scan": {"lattice_angstrom": [[4.557, 6.128, 0.0], [-4.557, 6.128, 0.0], [0.725, -0.647, 36.469]], "species": ["In", "In", "In", "In", "Pt", "Pt", "Pt", "In", "In", "In", "In", "Pt", "O", "O", "O", "Ga", "Ga", "Ga", "O", "O", "Ga", "O", "Ga", "Ga", "O", "O", "O", "O", "O", "O", "Ga", "Ga", "Ga", "O", "O", "O", "Ga", "Ga", "Ga", "O", "O", "O", "O", "O", "O", "Ga", "Ga", "Ga", "O", "O", "O", "Ga", "Ga", "Ga", "O", "O", "O", "O", "O", "O", "Ga", "Ga", "Ga", "O", "O", "O", "Ga", "Ga", "Ga", "O", "O", "O", "O", "O", "O", "Ga", "Ga", "Ga", "O", "O", "O", "Ga", "Ga", "Ga", "O", "O", "O", "O", "O", "O", "Ga", "Ga", "Ga", "O", "O", "O", "Ga", "Ga", "Ga", "O", "O", "O", "O", "O", "O", "Ga", "Ga", "Ga", "O", "O", "O", "Ga", "Ga", "Ga", "O", "O", "O", "O", "O", "O", "Ga", "Ga", "O", "Ga", "O", "O", "Ga", "Ga", "Ga", "O", "O", "O", "Pt", "In", "In", "In", "In", "Pt", "Pt", "Pt", "In", "In", "In", "In", "In", "In", "In", "In", "Pt", "Pt", "In", "In", "In", "In", "Pt", "Pt"], "cartesian_positions_angstrom": [[3.063, 8.031, -14.932], [-1.508, 5.052, -14.885], [3.058, 4.981, -14.678], [-1.507, 8.145, -14.676], [0.774, 6.536, -14.676], [-3.78, 6.528, -14.692], [-1.501, 3.422, -12.731], [0.68, 4.982, -12.432], [-3.686, 4.974, -12.441], [0.789, 8.0, -12.378], [0.766, 1.877, -12.402], [-1.507, 9.685, -12.278], [0.088, 6.373, -10.808], [-3.125, 6.381, -10.823], [3.035, 6.41, -10.654], [-1.515, 3.35, -10.273], [-0.151, 9.521, -10.084], [1.67, 3.388, -10.083], [0.076, 2.422, -9.911], [1.443, 8.55, -9.927], [-1.518, 6.522, -9.629], [-1.518, 8.39, -9.523], [1.574, 6.616, -9.49], [-0.056, 0.49, -9.499], [-1.521, 4.708, -8.943], [1.547, 4.712, -8.788], [-0.026, 10.844, -8.791], [-3.076, 6.726, -8.119], [0.039, 6.726, -8.114], [3.037, 6.79, -8.044], [-3.056, 4.878, -7.43], [0.018, 4.877, -7.427], [3.039, 4.893, -7.365], [0.013, 2.968, -7.122], [1.506, 9.095, -7.128], [-1.519, 9.105, -6.996], [-3.033, 8.075, -6.82], [-0.005, 8.076, -6.818], [3.038, 8.14, -6.78], [-1.52, 5.188, -6.283], [0.007, 11.367, -6.239], [1.513, 5.24, -6.238], [3.038, 7.646, -5.018], [0.005, 7.621, -5.029], [-3.043, 7.62, -5.03], [-1.519, 4.751, -4.484], [0.0, 10.878, -4.484], [1.519, 4.751, -4.484], [-1.519, 9.885, -4.196], [0.0, 3.757, -4.196], [1.519, 9.885, -4.196], [-1.519, 7.976, -3.866], [0.0, 1.848, -3.866], [1.519, 7.976, -3.866], [-1.519, 6.085, -3.178], [0.0, 12.213, -3.178], [1.519, 6.085, -3.178], [3.038, 8.141, -2.462], [0.0, 8.141, -2.462], [-3.038, 8.141, -2.462], [3.038, 6.251, -1.775], [0.0, 6.251, -1.775], [-3.038, 6.251, -1.775], [3.038, 4.341, -1.445], [0.0, 4.341, -1.445], [-3.038, 4.341, -1.445], [-1.519, 3.348, -1.156], [0.0, 9.476, -1.156], [1.519, 3.348, -1.156], [-1.519, 6.604, -0.616], [0.0, 0.476, -0.616], [1.519, 6.604, -0.616], [-1.519, 2.88, 0.616], [0.0, 9.008, 0.616], [1.519, 2.88, 0.616], [-1.519, 6.136, 1.156], [0.0, 0.008, 1.156], [1.519, 6.136, 1.156], [3.038, 5.143, 1.445], [0.0, 5.143, 1.445], [-3.038, 5.143, 1.445], [-1.519, 9.361, 1.775], [0.0, 3.233, 1.775], [1.519, 9.361, 1.775], [-1.519, 7.471, 2.462], [0.0, 1.343, 2.462], [1.519, 7.471, 2.462], [-1.519, 3.399, 3.178], [0.0, 9.527, 3.178], [1.519, 3.399, 3.178], [3.038, 7.636, 3.866], [0.0, 7.636, 3.866], [-3.038, 7.636, 3.866], [3.038, 5.727, 4.196], [0.0, 5.727, 4.196], [-3.038, 5.727, 4.196], [-1.519, 4.734, 4.484], [0.0, 10.861, 4.484], [1.519, 4.734, 4.484], [-1.515, 7.991, 5.031], [-0.005, 1.862, 5.03], [1.519, 7.965, 5.019], [-1.513, 4.245, 6.239], [-0.007, 10.373, 6.24], [1.52, 4.297, 6.283], [1.52, 7.471, 6.781], [-1.524, 7.536, 6.821], [0.005, 1.407, 6.819], [-3.038, 6.506, 6.995], [3.052, 6.516, 7.128], [-0.013, 6.516, 7.124], [-3.038, 4.59, 7.366], [3.056, 4.605, 7.431], [-0.018, 4.606, 7.428], [1.52, 8.821, 8.045], [-1.481, 8.884, 8.121], [-0.039, 2.757, 8.115], [0.026, 10.894, 8.793], [-1.546, 4.77, 8.79], [1.522, 4.775, 8.944], [0.057, 8.992, 9.5], [-1.573, 2.866, 9.491], [-3.039, 7.221, 9.525], [1.518, 2.961, 9.631], [3.115, 7.06, 9.93], [-0.076, 7.061, 9.915], [-4.405, 6.089, 10.086], [-1.67, 6.094, 10.084], [1.515, 6.131, 10.275], [1.523, 9.2, 10.655], [-1.431, 9.229, 10.824], [-0.088, 3.108, 10.81], [-3.049, 5.92, 12.279], [-0.764, 7.6, 12.4], [-0.787, 1.477, 12.378], [-0.87, 10.631, 12.445], [-0.679, 4.495, 12.437], [1.502, 6.054, 12.734], [-0.776, 9.071, 14.694], [-0.772, 2.935, 14.678], [-3.048, 7.456, 14.678], [-3.056, 4.492, 14.679], [1.51, 4.421, 14.886], [1.497, 7.57, 14.936], [-0.758, 10.53, 17.109], [-0.794, 4.424, 17.058], [-0.752, 1.373, 17.02], [-0.797, 7.524, 17.063], [-3.053, 5.963, 17.028], [1.504, 5.954, 17.152], [-3.034, 7.428, 19.408], [1.48, 7.451, 19.451], [1.522, 4.4, 19.413], [-3.072, 4.421, 19.361], [-0.777, 8.988, 19.442], [-0.777, 2.87, 19.319]]}}, {"contact_face": "(100)", "contact_strains_percent": [-4.3, -5.1], "area_angstrom2": 74.5, "formula": "Ga64In40O96Pt16", "electron_barrier_eV": 1.3, "hole_barrier_eV": 2.88, "interface_energy_J_per_m2": 1.44, "k_mesh": [4, 2, 1], "largest_force_eV_per_angstrom": 0.109, "relaxation_settled": true, "thickest_mixed_layer_angstrom": 0.0, "contact_atoms": 56, "contact_atoms_over_3.6_angstrom_from_the_semiconductors": 40, "structure_from_the_learned_potential": {"lattice_angstrom": [[-6.077, 0.0, 0.0], [0.0, -12.256, 0.0], [-1.504, -4.036, 39.091]], "species": ["Pt", "Pt", "Pt", "Pt", "In", "In", "In", "In", "In", "In", "In", "In", "O", "O", "O", "O", "Ga", "Ga", "Ga", "Ga", "O", "O", "O", "O", "Ga", "Ga", "Ga", "Ga", "O", "O", "O", "O", "O", "O", "O", "O", "Ga", "Ga", "Ga", "Ga", "O", "O", "O", "O", "Ga", "Ga", "Ga", "Ga", "O", "O", "O", "O", "O", "O", "O", "O", "Ga", "Ga", "Ga", "Ga", "O", "O", "O", "O", "Ga", "Ga", "Ga", "Ga", "O", "O", "O", "O", "O", "O", "O", "O", "Ga", "Ga", "Ga", "Ga", "O", "O", "O", "O", "Ga", "Ga", "Ga", "Ga", "O", "O", "O", "O", "O", "O", "O", "O", "Ga", "Ga", "Ga", "Ga", "O", "O", "O", "O", "Ga", "Ga", "Ga", "Ga", "O", "O", "O", "O", "O", "O", "O", "O", "Ga", "Ga", "Ga", "Ga", "O", "O", "O", "O", "Ga", "Ga", "Ga", "Ga", "O", "O", "O", "O", "O", "O", "O", "O", "Ga", "Ga", "Ga", "Ga", "O", "O", "O", "O", "Ga", "Ga", "Ga", "Ga", "O", "O", "O", "O", "O", "O", "O", "O", "Ga", "Ga", "Ga", "Ga", "O", "O", "O", "O", "Ga", "Ga", "Ga", "Ga", "O", "O", "O", "O", "In", "In", "In", "In", "In", "In", "In", "In", "Pt", "Pt", "Pt", "Pt", "In", "In", "In", "In", "In", "In", "In", "In", "Pt", "Pt", "Pt", "Pt", "In", "In", "In", "In", "In", "In", "In", "In", "Pt", "Pt", "Pt", "Pt", "In", "In", "In", "In", "In", "In", "In", "In"], "cartesian_positions_angstrom": [[-2.258, -0.84, -14.426], [-2.274, -6.974, -14.42], [-5.5, -10.127, -14.384], [-5.118, -3.998, -14.385], [-3.945, -8.473, -12.791], [-0.521, -2.255, -12.788], [-4.142, -11.742, -12.757], [-0.501, -5.503, -12.741], [-3.552, -2.444, -12.723], [-0.902, -8.503, -12.706], [-1.167, -11.409, -12.668], [-3.477, -5.366, -12.666], [-0.124, -5.965, -10.729], [-4.44, -12.099, -10.718], [-1.402, -12.078, -10.702], [-3.164, -5.958, -10.694], [-4.47, -8.869, -10.158], [-0.084, -2.74, -10.163], [-1.434, -8.904, -10.12], [-3.115, -2.777, -10.121], [-4.658, -3.767, -9.846], [-5.972, -9.897, -9.844], [-2.961, -9.894, -9.836], [-1.59, -3.77, -9.834], [-5.979, -11.805, -9.523], [-2.949, -11.803, -9.521], [-4.663, -5.674, -9.519], [-1.612, -5.676, -9.519], [-1.539, -7.557, -8.838], [-3.018, -1.43, -8.838], [-4.583, -7.553, -8.84], [-6.058, -1.424, -8.841], [-0.025, -5.516, -8.109], [-4.532, -11.644, -8.11], [-1.5, -11.64, -8.104], [-3.06, -5.512, -8.102], [-3.058, -7.395, -7.408], [-1.503, -1.268, -7.408], [-0.019, -7.4, -7.406], [-4.541, -1.271, -7.408], [-4.543, -3.182, -7.109], [-0.016, -9.311, -7.108], [-3.053, -9.306, -7.104], [-1.506, -3.179, -7.102], [-4.571, -10.304, -6.802], [-6.064, -4.174, -6.801], [-1.536, -10.305, -6.796], [-3.024, -4.176, -6.795], [-4.573, -7.039, -6.263], [-3.026, -0.912, -6.263], [-1.533, -7.04, -6.263], [0.014, -0.912, -6.263], [-4.56, -10.772, -5.031], [-3.036, -4.646, -5.027], [-1.522, -10.774, -5.028], [0.002, -4.644, -5.032], [-4.557, -7.505, -4.484], [-3.038, -1.377, -4.484], [-1.519, -7.505, -4.484], [0.0, -1.377, -4.484], [-4.557, -2.371, -4.196], [-3.038, -8.498, -4.196], [-1.519, -2.371, -4.196], [0.0, -8.498, -4.196], [-4.557, -4.28, -3.866], [-3.038, -10.408, -3.866], [-1.519, -4.28, -3.866], [0.0, -10.408, -3.866], [-4.557, -6.171, -3.178], [-3.038, -0.043, -3.178], [-1.519, -6.171, -3.178], [0.0, -0.043, -3.178], [-4.557, -10.242, -2.462], [-3.038, -4.115, -2.462], [-1.519, -10.242, -2.462], [0.0, -4.115, -2.462], [-4.557, -12.133, -1.775], [-3.038, -6.005, -1.775], [-1.519, -12.133, -1.775], [0.0, -6.005, -1.775], [-4.557, -1.787, -1.445], [-3.038, -7.915, -1.445], [-1.519, -1.787, -1.445], [0.0, -7.915, -1.445], [-4.557, -8.908, -1.156], [-3.038, -2.78, -1.156], [-1.519, -8.908, -1.156], [0.0, -2.78, -1.156], [-4.557, -5.652, -0.616], [-3.038, -11.78, -0.616], [-1.519, -5.652, -0.616], [0.0, -11.78, -0.616], [-4.557, -9.376, 0.616], [-3.038, -3.248, 0.616], [-1.519, -9.376, 0.616], [0.0, -3.248, 0.616], [-4.557, -6.119, 1.156], [-3.038, -12.247, 1.156], [-1.519, -6.119, 1.156], [0.0, -12.247, 1.156], [-4.557, -0.985, 1.445], [-3.038, -7.113, 1.445], [-1.519, -0.985, 1.445], [0.0, -7.113, 1.445], [-4.557, -2.894, 1.775], [-3.038, -9.022, 1.775], [-1.519, -2.894, 1.775], [0.0, -9.022, 1.775], [-4.557, -4.785, 2.462], [-3.038, -10.913, 2.462], [-1.519, -4.785, 2.462], [0.0, -10.913, 2.462], [-4.557, -8.857, 3.178], [-3.038, -2.729, 3.178], [-1.519, -8.857, 3.178], [0.0, -2.729, 3.178], [-4.557, -10.747, 3.866], [-3.038, -4.619, 3.866], [-1.519, -10.747, 3.866], [0.0, -4.619, 3.866], [-4.557, -0.401, 4.196], [-3.038, -6.529, 4.196], [-1.519, -0.401, 4.196], [0.0, -6.529, 4.196], [-4.557, -7.522, 4.484], [-3.038, -1.394, 4.484], [-1.519, -7.522, 4.484], [0.0, -1.394, 4.484], [-4.555, -4.252, 5.028], [-3.04, -10.38, 5.028], [-1.516, -4.253, 5.031], [-0.002, -10.382, 5.032], [-4.544, -7.985, 6.263], [-3.05, -1.858, 6.263], [-1.504, -7.986, 6.264], [-0.015, -1.859, 6.264], [-4.54, -4.723, 6.795], [-3.053, -10.85, 6.795], [-1.504, -4.725, 6.801], [-0.012, -10.851, 6.802], [-3.023, -5.721, 7.099], [-4.57, -11.85, 7.1], [-6.06, -5.716, 7.109], [-1.533, -11.844, 7.106], [-1.536, -1.498, 7.407], [-4.575, -1.504, 7.407], [-3.021, -7.632, 7.409], [-6.059, -7.628, 7.408], [-4.578, -3.386, 8.101], [-3.018, -9.515, 8.102], [-1.542, -3.384, 8.108], [-6.051, -9.511, 8.109], [-1.5, -7.474, 8.84], [-0.023, -1.347, 8.841], [-3.056, -1.342, 8.839], [-4.538, -7.469, 8.839], [-3.127, -3.222, 9.519], [-0.104, -3.226, 9.517], [-4.466, -9.353, 9.521], [-1.419, -9.35, 9.523], [-3.108, -5.128, 9.83], [-4.478, -11.262, 9.831], [-1.412, -11.258, 9.843], [-0.098, -5.133, 9.85], [-4.632, -6.122, 10.122], [-2.95, 0.006, 10.121], [-1.604, -6.157, 10.158], [-5.986, -0.029, 10.158], [-4.68, -2.938, 10.69], [-2.92, -9.08, 10.702], [-5.956, -9.053, 10.718], [-1.64, -2.935, 10.732], [-5.009, -3.499, 12.667], [-2.677, -9.744, 12.668], [-2.402, -0.394, 12.698], [-2.03, -3.416, 12.738], [-5.024, -6.428, 12.728], [-5.655, -9.384, 12.761], [-1.999, -6.654, 12.783], [-5.446, -0.406, 12.79], [-0.541, -4.896, 14.386], [-0.928, -11.022, 14.383], [-3.772, -1.914, 14.421], [-3.758, -8.054, 14.43], [-2.324, -0.341, 16.148], [-5.351, -9.553, 16.102], [-2.167, -6.452, 16.05], [-5.228, -3.385, 16.225], [-2.181, -3.416, 16.097], [-5.37, -0.326, 16.05], [-2.299, -9.513, 16.232], [-5.212, -6.471, 16.147], [-3.675, -4.952, 17.84], [-0.761, -1.854, 17.843], [-3.86, -11.082, 17.842], [-0.696, -7.981, 17.844], [-5.35, -0.335, 19.547], [-2.252, -9.544, 19.505], [-5.225, -6.462, 19.544], [-2.25, -3.382, 19.585], [-5.284, -3.416, 19.505], [-2.31, -0.336, 19.545], [-5.286, -9.51, 19.588], [-2.187, -6.464, 19.547], [-0.698, -4.95, 21.25], [-3.859, -1.849, 21.253], [-0.766, -11.077, 21.252], [-3.682, -7.977, 21.253], [-2.327, -0.33, 22.945], [-5.235, -9.542, 22.865], [-2.172, -6.474, 23.039], [-5.352, -3.375, 22.987], [-2.301, -3.416, 22.862], [-5.372, -0.343, 23.04], [-2.185, -9.508, 22.991], [-5.217, -6.456, 22.946]]}, "structure_relaxed_in_r2scan": {"lattice_angstrom": [[-6.077, 0.0, 0.0], [0.0, -12.256, 0.0], [-1.501, -3.973, 39.127]], "species": ["Pt", "Pt", "Pt", "Pt", "In", "In", "In", "In", "In", "In", "In", "In", "O", "O", "O", "O", "Ga", "Ga", "Ga", "Ga", "O", "O", "O", "O", "Ga", "Ga", "Ga", "Ga", "O", "O", "O", "O", "O", "O", "O", "O", "Ga", "Ga", "Ga", "Ga", "O", "O", "O", "O", "Ga", "Ga", "Ga", "Ga", "O", "O", "O", "O", "O", "O", "O", "O", "Ga", "Ga", "Ga", "Ga", "O", "O", "O", "O", "Ga", "Ga", "Ga", "Ga", "O", "O", "O", "O", "O", "O", "O", "O", "Ga", "Ga", "Ga", "Ga", "O", "O", "O", "O", "Ga", "Ga", "Ga", "Ga", "O", "O", "O", "O", "O", "O", "O", "O", "Ga", "Ga", "Ga", "Ga", "O", "O", "O", "O", "Ga", "Ga", "Ga", "Ga", "O", "O", "O", "O", "O", "O", "O", "O", "Ga", "Ga", "Ga", "Ga", "O", "O", "O", "O", "Ga", "Ga", "Ga", "Ga", "O", "O", "O", "O", "O", "O", "O", "O", "Ga", "Ga", "Ga", "Ga", "O", "O", "O", "O", "Ga", "Ga", "Ga", "Ga", "O", "O", "O", "O", "O", "O", "O", "O", "Ga", "Ga", "Ga", "Ga", "O", "O", "O", "O", "Ga", "Ga", "Ga", "Ga", "O", "O", "O", "O", "In", "In", "In", "In", "In", "In", "In", "In", "Pt", "Pt", "Pt", "Pt", "In", "In", "In", "In", "In", "In", "In", "In", "Pt", "Pt", "Pt", "Pt", "In", "In", "In", "In", "In", "In", "In", "In", "Pt", "Pt", "Pt", "Pt", "In", "In", "In", "In", "In", "In", "In", "In"], "cartesian_positions_angstrom": [[-2.245, -0.89, -14.445], [-2.279, -7.022, -14.441], [-5.506, -10.169, -14.39], [-5.114, -4.022, -14.389], [-4.067, -8.424, -12.827], [-0.413, -2.217, -12.813], [-4.202, -11.883, -12.784], [-0.41, -5.664, -12.774], [-3.478, -2.513, -12.728], [-0.993, -8.601, -12.711], [-1.182, -11.46, -12.657], [-3.431, -5.386, -12.66], [-0.112, -5.949, -10.705], [-4.446, -12.081, -10.7], [-1.416, -12.075, -10.676], [-3.144, -5.95, -10.672], [-4.491, -8.847, -10.179], [-0.068, -2.718, -10.18], [-1.454, -8.885, -10.124], [-3.098, -2.762, -10.125], [-4.644, -3.752, -9.844], [-5.989, -9.882, -9.84], [-2.985, -9.874, -9.833], [-1.57, -3.749, -9.824], [-5.984, -11.791, -9.51], [-2.961, -11.785, -9.51], [-4.651, -5.659, -9.508], [-1.596, -5.656, -9.507], [-1.54, -7.547, -8.822], [-3.017, -1.421, -8.825], [-4.582, -7.542, -8.833], [-6.055, -1.415, -8.829], [-0.022, -5.499, -8.1], [-4.534, -11.627, -8.101], [-1.501, -11.621, -8.098], [-3.058, -5.494, -8.096], [-3.056, -7.379, -7.413], [-1.502, -1.251, -7.414], [-0.017, -7.384, -7.41], [-4.541, -1.256, -7.412], [-4.544, -3.167, -7.099], [-0.014, -9.295, -7.098], [-3.051, -9.291, -7.095], [-1.508, -3.163, -7.091], [-4.569, -10.284, -6.801], [-6.065, -4.155, -6.8], [-1.534, -10.286, -6.794], [-3.025, -4.158, -6.794], [-4.571, -7.038, -6.259], [-3.026, -0.909, -6.258], [-1.532, -7.036, -6.257], [0.014, -0.909, -6.258], [-4.56, -10.757, -5.029], [-3.037, -4.632, -5.025], [-1.521, -10.759, -5.026], [0.002, -4.63, -5.029], [-4.557, -7.505, -4.484], [-3.038, -1.377, -4.484], [-1.519, -7.505, -4.484], [0.0, -1.377, -4.484], [-4.557, -2.371, -4.196], [-3.038, -8.498, -4.196], [-1.519, -2.371, -4.196], [0.0, -8.498, -4.196], [-4.557, -4.28, -3.866], [-3.038, -10.408, -3.866], [-1.519, -4.28, -3.866], [0.0, -10.408, -3.866], [-4.557, -6.171, -3.178], [-3.038, -0.043, -3.178], [-1.519, -6.171, -3.178], [0.0, -0.043, -3.178], [-4.557, -10.242, -2.462], [-3.038, -4.115, -2.462], [-1.519, -10.242, -2.462], [0.0, -4.115, -2.462], [-4.557, -12.133, -1.775], [-3.038, -6.005, -1.775], [-1.519, -12.133, -1.775], [0.0, -6.005, -1.775], [-4.557, -1.787, -1.445], [-3.038, -7.915, -1.445], [-1.519, -1.787, -1.445], [0.0, -7.915, -1.445], [-4.557, -8.908, -1.156], [-3.038, -2.78, -1.156], [-1.519, -8.908, -1.156], [0.0, -2.78, -1.156], [-4.557, -5.652, -0.616], [-3.038, -11.78, -0.616], [-1.519, -5.652, -0.616], [0.0, -11.78, -0.616], [-4.557, -9.376, 0.616], [-3.038, -3.248, 0.616], [-1.519, -9.376, 0.616], [0.0, -3.248, 0.616], [-4.557, -6.119, 1.156], [-3.038, -12.247, 1.156], [-1.519, -6.119, 1.156], [0.0, -12.247, 1.156], [-4.557, -0.985, 1.445], [-3.038, -7.113, 1.445], [-1.519, -0.985, 1.445], [0.0, -7.113, 1.445], [-4.557, -2.894, 1.775], [-3.038, -9.022, 1.775], [-1.519, -2.894, 1.775], [0.0, -9.022, 1.775], [-4.557, -4.785, 2.462], [-3.038, -10.913, 2.462], [-1.519, -4.785, 2.462], [0.0, -10.913, 2.462], [-4.557, -8.857, 3.178], [-3.038, -2.729, 3.178], [-1.519, -8.857, 3.178], [0.0, -2.729, 3.178], [-4.557, -10.747, 3.866], [-3.038, -4.619, 3.866], [-1.519, -10.747, 3.866], [0.0, -4.619, 3.866], [-4.557, -0.401, 4.196], [-3.038, -6.529, 4.196], [-1.519, -0.401, 4.196], [0.0, -6.529, 4.196], [-4.557, -7.522, 4.484], [-3.038, -1.394, 4.484], [-1.519, -7.522, 4.484], [0.0, -1.394, 4.484], [-4.556, -4.267, 5.025], [-3.04, -10.397, 5.025], [-1.517, -4.27, 5.029], [-0.002, -10.399, 5.029], [-4.544, -7.992, 6.257], [-3.052, -1.865, 6.256], [-1.505, -7.993, 6.258], [-0.014, -1.864, 6.258], [-4.544, -4.744, 6.792], [-3.053, -10.87, 6.794], [-1.508, -4.747, 6.799], [-0.012, -10.872, 6.8], [-3.026, -5.738, 7.089], [-4.57, -11.866, 7.095], [-6.063, -5.734, 7.098], [-1.534, -11.862, 7.097], [-1.537, -1.517, 7.409], [-4.575, -1.523, 7.412], [-3.02, -7.65, 7.413], [-6.059, -7.646, 7.411], [-4.578, -3.408, 8.094], [-3.02, -9.536, 8.097], [-1.541, -3.403, 8.099], [-6.052, -9.53, 8.1], [-1.498, -7.487, 8.827], [-0.026, -1.36, 8.832], [-3.059, -1.356, 8.821], [-4.535, -7.48, 8.825], [-3.116, -3.246, 9.505], [-0.096, -3.245, 9.505], [-4.478, -9.372, 9.51], [-1.425, -9.365, 9.511], [-3.089, -5.152, 9.819], [-4.5, -11.285, 9.834], [-1.428, -11.275, 9.835], [-0.086, -5.151, 9.844], [-4.617, -6.139, 10.126], [-2.968, -0.018, 10.121], [-1.588, -6.184, 10.18], [-6.008, -0.054, 10.175], [-4.666, -2.952, 10.67], [-2.933, -9.088, 10.678], [-5.963, -9.077, 10.697], [-1.633, -2.956, 10.708], [-4.988, -3.492, 12.657], [-2.716, -9.737, 12.652], [-2.449, -0.346, 12.695], [-1.966, -3.311, 12.764], [-4.952, -6.379, 12.733], [-5.735, -9.252, 12.785], [-1.898, -6.726, 12.803], [-5.526, -0.444, 12.821], [-0.542, -4.9, 14.386], [-0.933, -11.003, 14.383], [-3.775, -1.892, 14.429], [-3.746, -8.032, 14.44], [-2.302, -0.344, 16.149], [-5.343, -9.544, 16.111], [-2.186, -6.424, 16.056], [-5.246, -3.367, 16.214], [-2.192, -3.412, 16.107], [-5.35, -0.292, 16.054], [-2.289, -9.496, 16.232], [-5.236, -6.474, 16.153], [-3.718, -4.937, 17.844], [-0.733, -1.839, 17.844], [-3.818, -11.069, 17.848], [-0.723, -7.97, 17.851], [-5.325, -0.323, 19.562], [-2.253, -9.531, 19.546], [-5.256, -6.45, 19.558], [-2.252, -3.369, 19.574], [-5.281, -3.401, 19.538], [-2.279, -0.323, 19.56], [-5.282, -9.5, 19.582], [-2.212, -6.45, 19.559], [-0.722, -4.932, 21.268], [-3.818, -1.833, 21.274], [-0.736, -11.06, 21.276], [-3.719, -7.961, 21.274], [-2.304, -0.297, 22.972], [-5.251, -9.528, 22.901], [-2.185, -6.474, 23.064], [-5.343, -3.355, 23.01], [-2.285, -3.401, 22.889], [-5.35, -0.351, 23.067], [-2.193, -9.482, 23.014], [-5.233, -6.423, 22.968]]}}], "notes_on_the_results": {"notes": ["the search could add or remove atoms at the chemical potentials given, as if from a reservoir, and the interface energy includes what that gained; had the two crystals been their only source, with pure elements left over, the same cells would give 1.59 J/m², or less if those elements reacted in turn", "the valence edge is the highest level on the k-mesh, without spin–orbit coupling, so the gap and the hole barrier may be a little over this method's converged values"]}, "run_times": ["structure search with the learned potential PET-MAD, 2 runs (156 to 216 atoms): 992 to 1,210 s each on 16 vCPUs (AMD EPYC).", "r²SCAN relaxation, 2 runs (156 to 216 atoms): 409 to 434 s each on 16 vCPUs (Intel Xeon).", "r²SCAN single point (156 atoms): 1,271 s on 16 vCPUs (Intel Xeon).", "r²SCAN single point (216 atoms): 333 s on 16 vCPUs (Intel Xeon)."]}